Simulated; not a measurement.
{"formula": "Sr4CuZnW2O12", "space_group": "P4/m", "property": "orbital make-up of the electronic states", "method": {"name": "r²SCAN+U (U = 3 eV on Cu and 3 eV on W), with Löwdin's projections of the states", "program": "our DFT code", "known_error": "In our tests on eleven compounds of Cr to Ni, VASP's U, which acts on other orbitals than our DFT code's, gave the d states 1 to 9 points more of the valence edge, in one made the lowest empty state another band's, and moved the d states' centre up by up to 0.4 eV and the anion's p down by up to 0.6 in the five where those were compared, while another choice of orbitals often changes a share by 10 to 60% of itself."}, "notes": ["Our DFT code projects the states on free atoms' orbitals, made orthogonal by Löwdin's method, and our own script averages over energy, so counts and shares are approximate.", "A shell's centre is the mean energy of the middle 80% of its filled states, over all its element's atoms, and its marks are the means around their 10% and 90% points. Its count includes its share of the bonds, so a formally empty shell has one too.", "What a shell has below the lowest energy that is counted, as in the 2s bands of N, O and F, is left out, so its count can be short.", "In our tests against measurement (in arXiv:1505.05245 and arXiv:2007.11150), r²SCAN put the d states of Zn and Cd 1.6 to 3.2 eV too high.", "Energies are from the valence-band top, and states are counted down to −12 eV, or −17 for Zn 3d. A shell may have gaps between its marks, so its centre is a mean and needn't be a level. Weight in a distant band can pull a mark far out, and the centre too.", "The U lowers the filled states of the shell that it acts on and raises the empty ones, so these figures depend on its size.", "The shares of the highest filled and the lowest empty state are means over any states that are degenerate with them. Those within 0.3 eV can differ, since a flatter band nearby can outweigh that state.", "The rest of the states lies in shells that aren't named, such as most elements' outer s, or in no orbital, as between the atoms. Most metals' empty p shells aren't projected on, so their neighbours' counts and shares take in part of that weight.", "The empty d shell of Sr is projected on for the shares, and not for the counts.", "The d shell of Sr is wide enough to take in part of the neighbours' states, so its weight in the filled states can be too high.", "These states are calculated without spin–orbit coupling, which would split W 5d.", "The remaining notes are on the crystal's structure and ground state.", "In our tests on ten oxides and oxychlorides of divalent Cu, the gap in r²SCAN with a U missed measured ones by 0.4 eV on average, and was from 1.0 too narrow to 0.4 too wide.", "r²SCAN+U can choose the wrong magnetic order, or give one to a crystal that really has none."], "caution": "The crystal's structure or ground state is in some doubt; see the notes after the results.", "structure": {"cell": {"a": 5.484, "c": 8.277}, "sites": [["Sr", "4i", 0, 0.5, 0.2507], ["Cu", "1a", 0, 0, 0], ["Zn", "1d", 0.5, 0.5, 0.5], ["W", "1b", 0, 0, 0.5], ["W", "1c", 0.5, 0.5, 0], ["O", "2g", 0, 0, 0.2691], ["O", "2h", 0.5, 0.5, 0.2328], ["O", "4j", 0.2162, 0.2958, 0], ["O", "4k", 0.1938, 0.7092, 0.5]], "relaxed_in": "r²SCAN+U (U = 3 eV on Cu and 3 eV on W)", "starting_structure": "a calculated one from the Materials Project"}, "values": {"filled_shells": {"Cu 3d": {"electrons_per_atom": 9.1, "centre_eV": -3.64, "lower_mark_eV": -5.6, "upper_mark_eV": -1.3}, "Zn 3d": {"electrons_per_atom": 9.9, "centre_eV": -4.43, "lower_mark_eV": -5.6, "upper_mark_eV": -2.0}, "W 5d": {"electrons_per_atom": 3.0, "centre_eV": -4.68, "lower_mark_eV": -5.9, "upper_mark_eV": -3.2}, "O 2p": {"electrons_per_atom": 5.1, "centre_eV": -2.69, "lower_mark_eV": -5.4, "upper_mark_eV": -0.9}}, "shares_within_0.3_eV_of_the_valence_band_top_percent": {"O 2p": 65, "Cu 3d": 27, "Zn 3d": 3, "W 5d": 1, "the rest": 4}, "shares_within_0.3_eV_of_the_conduction_band_bottom_percent": {"Cu 3d": 69, "O 2p": 21, "W 5d": 4, "the rest": 5}, "shares_of_the_highest_filled_state_percent": {"O 2p": 65, "Cu 3d": 31, "the rest": 3}, "shares_of_the_lowest_empty_state_percent": {"Cu 3d": 68, "O 2p": 19, "W 5d": 7, "the rest": 5}}, "ground_state": {"method": "r²SCAN+U", "program": "our DFT code", "energy_above_hull_meV_per_atom": 11, "magnetic_order": "antiferromagnetic"}, "notes_on_the_results": {"notes": ["The remaining notes are on the crystal's structure and ground state.", "The electrons with a U may settle in several states, and this is the lowest that a search found in this cell."]}, "run_times": {"this_property": ["Our DFT code, r²SCAN+U single point with density of states, 2 runs (40 atoms, 45 k-points, 360-point k-mesh for the density of states, spin-polarised): 8.4 to 14 min each on 16 vCPUs (AMD EPYC).", "Of these, the runs added for the analysis of the shells (methods run: r²SCAN+U) used 2.3 vCPU-hours.", "Of these, the runs added for the analysis of the band edges (methods run: r²SCAN+U) used 3.7 vCPU-hours.", "A calculation may also rest on runs that weren't added for it."]}}